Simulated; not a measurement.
{"formula": "BaCdSb2", "space_group": "I4/mmm", "property": "optical response and colour of a metal", "method": {"name": "r²SCAN+rVV10", "program": "dft", "known_error": "In our tests on 21 metals, its reflectance near 633 nm missed the measured one by 4 percentage points in the median, but by 19 to 28 in copper, TiN and AuAl₂, and in an earlier test by 38 in VN."}, "notes": ["The spectrum is that of independent particles, without local fields or spin–orbit coupling. The free electrons' damping isn't calculated, but taken as 0.1 eV. The transitions between bands are smeared by 0.1 eV, and their lifetimes, which would smooth peaks and dips, are left out.", "A reflectance is a flat surface's at normal incidence, and the colour is that of its mirror reflection in daylight. They and ε are means over polarisations. The film is free-standing and has that mean ε, and the sunlight is AM1.5G. The sphere is far smaller than the wavelength, and a value for a range is a mean over photon energy. The dip is the lowest clear local minimum from 390 to 750 nm, and its place is only rough.", "The lowest plasmon is taken as the first energy at which ε₁ rises through zero with an ε₂ under 2, or under 5 if that zero is sharp. The strongest peak of energy loss can lie far higher. Over 8 eV ε₁ often grazes zero, so the plasmon can be many eV wide, and another zero could have counted. Its energy hasn't been tested against measurement.", "The remaining notes are on the crystal's structure and ground state.", "A real form can lie above another if it is made at high pressure or temperature. DFT can also misrank two forms, as r²SCAN puts rutile above anatase, and hcp Co above bcc."], "caution": "The crystal's structure or ground state is in some doubt; see the notes after the results.", "structure": {"cell": {"a": 4.553, "c": 24.508}, "sites": [["Ba", "4e", 0, 0, 0.1122], ["Cd", "4d", 0, 0.5, 0.25], ["Sb", "4c", 0, 0.5, 0], ["Sb", "4e", 0, 0, 0.3251]], "relaxed_in": "r²SCAN+rVV10", "starting_structure": "a calculated one from the Materials Project"}, "values": {"unscreened_plasma_energy_of_free_electrons_eV": 3.28, "least_unscreened_plasma_energy_over_polarisations_eV": 0.33, "polarisation_of_plasmon_and_onset": "across c", "lowest_plasmon_eV": 11.62, "interband_onset_eV": null, "reflectance_percent": {"450 nm": 43, "550 nm": 33, "633 nm": 28, "650 nm": 27}, "permittivity_at_633_nm": {"ε1": 8.7, "ε2": 4.8}, "dip_in_reflectance": {"wavelength_nm": 720, "reflectance_percent": 25}, "interband_ε2": {"0.5 eV": 7.3, "0.75 eV": 9.9, "1 eV": 4.6, "1.25 eV": 3.3, "1.5 eV": 3.1, "2 eV": 4.8, "3 eV": 17, "5 eV": 8.6}, "colour_CIELAB": {"L*": 64, "a*": -2, "b*": -11, "C*": 12}, "sunlight_absorbed_by_an_opaque_piece_percent": 55, "daylight_through_a_10_nm_film_percent": 47, "width_of_hyperbolic_range_eV": 1.11, "absorption_of_a_small_sphere_in_water_um2_per_um3": {"400 to 700 nm": 8.4, "700 to 1350 nm": 12}, "mean_interband_ε2_from_800_to_2500_nm": 5.4}, "ground_state": {"method": "r²SCAN+rVV10", "program": "dft", "energy_above_hull_meV_per_atom": 16, "magnetic_order": "none"}, "notes_on_the_results": {"notes": ["The free electrons' plasma energy is 3.28 eV (4.0 across c and 0.3 along c). The plasmon is given for light polarised across c, where the crystal conducts best. That polarisation's ε₁ first rises through zero at 1.58 eV, but with an ε₂ of 3.5 that is too damped to count as a plasmon. With such a loss a zero counts only if its width is under a fifth of its energy, and this one's width is 0.36 eV. The lowest zero that is sharp, or has little loss, is the plasmon at 11.62 eV.", "Up to 8 eV, the mean ε₂ of the transitions between bands has a local peak of 18 at 3.1 eV. For light polarised across c, the ε₂ of the transitions between bands is already over 1 at 0.3 eV, the lowest energy that is looked at, so no onset is given. A clear window, in which it stays under 1 just above the plasmon, is looked for only where the plasmon lies under 5 eV.", "At 633 nm, by axis, ε is 5.8 + 4.4i across c and 15 + 5.5i along c. Depending on the polarisation, it reflects 24% across c and 36% along c, a contrast of 12 points.", "Between 0.5 and 5 eV, a small sphere of it in water absorbs with its most prominent peak at 1.44 eV, where its cross-section for each volume is 28 μm² per μm³ and ε is −3.1 + 3.7i for the polarisation that absorbs most. By 5 eV that cross-section has risen further, to 60. The sphere's plasmon needs ε₁ near −3.5 and a small ε₂.", "From 0.3 eV, the lowest energy that is looked at, to 1.41 eV the crystal is hyperbolic: ε₁ is negative for one polarisation and positive for another, and in both larger in size than ε₂. The loss matters least at 0.52 eV, where ε is −89 + 20i across c and 13 + 2.1i along c. Its upper end is set by the negative ε₁, and just beyond it ε is −3.6 + 3.8i across c.", "The remaining notes are on the crystal's structure and ground state.", "The crystal lies 16 meV per atom above another structure of this formula, one from our own calculations in space group Imm2."]}, "run_times": {"this_property": ["r²SCAN+rVV10 single point with independent-particle optics (8 atoms, 256 k-points, 79 empty bands): 28 min on 4 vCPUs (AMD EPYC)."]}}